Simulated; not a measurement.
{"formula": "MgCd2ZnTe4", "space_group": "I-4", "property": "second-order optical susceptibility", "method": {"name": "r²SCAN perturbation theory to third order, for the electrons at low frequency with the ions held, on the structure from r²SCAN+rVV10", "program": "The DFT code, with our own scripts for the figures over directions", "known_error": "In our tests on 17 crystals with gaps over 1.5 eV in r²SCAN, a main entry was typically 15% from the one measured with infrared light and at worst 3 times it, in NaNO₂, and small entries were far rougher."}, "notes": ["The response has local fields but no excitons, and keeps r²SCAN's own gap, which is about 1.8 eV on its k-mesh, though a mesh can miss the band edges.", "d is half of χ⁽²⁾, in Voigt's notation with x, y and z along a, b and c. Symmetry, and Kleinman's at low frequency, gives the entries that aren't listed, and all change sign in the inverted crystal.", "A powder's d is Kurtz and Perry's root mean square over orientations, which ignores phase matching. The largest d is a size, without its sign.", "Miller's ratio is the powder's d over the cube of the mean linear susceptibility.", "A direction in square brackets is a lattice vector's.", "The values leave out spin–orbit coupling.", "The remaining notes are on the crystal's structure and ground state.", "The gap in r²SCAN+rVV10 is typically 20 to 30% too narrow, by our tests.", "With spin–orbit coupling a gap in r²SCAN+rVV10 is usually too narrow, so it needn't be nearer the real one than the gap without."], "structure": {"cell": {"a": 6.387, "c": 12.766}, "sites": [["Mg", "2a", 0, 0, 0], ["Cd", "2b", 0, 0, 0.5], ["Cd", "2c", 0, 0.5, 0.25], ["Zn", "2d", 0, 0.5, 0.75], ["Te", "8g", 0.2345, 0.2593, 0.8711]], "relaxed_in": "r²SCAN+rVV10", "starting_structure": "a calculated one from the Open Quantum Materials Database"}, "values": {"powder_d_pm_per_V": 35.0, "largest_d_with_pump_and_harmonic_polarised_alike_pm_per_V": 47.8, "light_polarised_for_that_d": "along [221]", "d_pm_per_V": {"d14": -41.4, "d31": -1.28}, "refractive_indices_for_light_polarised": {"across c": 2.61, "along c": 2.595}, "miller_ratio_pm_per_V": 0.181}, "ground_state": {"method": "r²SCAN+rVV10", "program": "dft", "energy_above_hull_meV_per_atom": 8, "magnetic_order": "none"}, "run_times": {"this_property": ["r²SCAN DFPT Raman tensors and χ⁽²⁾ with their ground state (8 atoms, 4×4×4 k-mesh, 7×7×7 k-mesh for the density and further k-points of its own for the field's response): 8.3 min on 16 vCPUs (AMD EPYC)."]}}